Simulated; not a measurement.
{"formula": "NH4SCN", "space_group": "P2_1/c", "property": "band gap", "method": {"name": "HSE06, without phonons or spin–orbit coupling, but for the values that name the coupling", "program": "dft", "known_error": "In our tests on crystals of molecules or rare-gas atoms, HSE06's gap was 2 to 4.6 eV narrower than our G₀W₀'s and 3.8 narrower than one measured band gap, though 0.3 above one edge of absorption."}, "notes": ["HSE06's band edges were sought on its k-mesh, at points where the ground state's bands lie at or near their edges, and where its own levels pointed to a narrower gap. So a place that symmetry doesn't fix is usually taken from those bands, and is only rough.", "Coordinates of k are in the reciprocal axes of the conventional cell.", "The remaining notes are on the crystal's structure and ground state.", "A real form can lie above another if it is made at high pressure or temperature. DFT can also misrank two forms, as r²SCAN puts rutile above anatase, and hcp Co above bcc."], "values": {"band_gap_eV": 5.47, "gap_type": "indirect", "valence_top_at": "Γ", "conduction_bottom_at": "near k = (0, 0.47, 0)", "least_direct_gap_eV": 5.54, "least_direct_gap_at": "near k = (0, 0.43, 0)", "band_gap_with_spin_orbit_eV": 5.46}, "structure": {"cell": {"a": 4.028, "b": 6.985, "c": 13.074, "beta": 96.66}, "sites": [["C", "4e", 0.069, 0.1694, 0.1136], ["H", "4e", 0.3094, 0.5344, 0.0877], ["H", "4e", 0.3147, 0.736, 0.6292], ["H", "4e", 0.3795, 0.1125, 0.326], ["H", "4e", 0.4027, 0.1896, 0.4487], ["N", "4e", 0.1337, 0.2106, 0.5558], ["N", "4e", 0.4594, 0.6508, 0.1102], ["S", "4e", 0.0214, 0.505, 0.3056]], "relaxed_in": "r²SCAN+rVV10", "starting_structure": "a measured one from the Crystallography Open Database"}, "ground_state": {"method": "r²SCAN+rVV10", "program": "dft", "energy_above_hull_meV_per_atom": 55, "band_gap_eV": 4.64, "magnetic_order": "none"}, "notes_on_the_results": {"notes": ["The gap with spin–orbit coupling is HSE06's, less the 0.01 eV that the coupling takes from the gap in r²SCAN on this structure.", "The remaining notes are on the crystal's structure and ground state.", "Another structure of this formula, a measured one (COD 8103728) in space group Pnma, made of separate CH₄N₂S molecules, lies 35 meV per atom below the crystal."]}, "run_times": {"this_property": ["HSE06 single point with band energies (32 atoms, 20 k-points, bands at 11 k-points): 35 s on 16 vCPUs (Intel Xeon).", "r²SCAN single point (32 atoms, 30 k-points): 13 s on 4 vCPUs (Intel Xeon).", "r²SCAN single point (32 atoms, 112 k-points): 14 s on 16 vCPUs (Intel Xeon).", "r²SCAN single point with band energies, 3 runs (32 atoms, 30 k-points): from 5 s (bands at 10 k-points) to 16 s (bands at 84 k-points) on 16 vCPUs (Intel Xeon), summing to 32 s.", "r²SCAN+SOC single point with band energies (32 atoms, 30 k-points, with a search for the band edges over many further k-points): 21 s on 16 vCPUs (Intel Xeon).", "Together these used 28 vCPU-minutes.", "Of these, the runs added for a study of the band edges with spin–orbit coupling (methods run: r²SCAN, r²SCAN+SOC) used 19 vCPU-minutes.", "A calculation may also rest on runs that weren't added for it."]}}